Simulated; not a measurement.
{"formula": "SmAsO4", "space_group": "I4_1/a", "property": "refractive index and optical absorption", "method": {"name": "r²SCAN by independent particles, moved to HSE06's gap, without excitons, local fields, phonons or spin–orbit coupling", "program": "our DFT code", "known_error": "We have no test with 4f electrons held in the core, and in our tests on 54 other crystals with direct gaps over 1.2 eV, it missed the refractive index measured below the gap by 3% on average."}, "notes": ["The 4f electrons of Sm are held in the core, so every transition from or to them is missing, and the real crystal can absorb light below these onsets.", "The onsets share the error of HSE06's gap. In our tests on 19 crystals other than halides to which it gave over 6 eV, HSE06 missed the measured gap, mostly an edge of absorption, by 0.65 eV on average, and was usually too narrow.", "The remaining notes are on the crystal's structure and ground state.", "Sm is calculated as trivalent, with its 4f electrons held in the core, so their moment and levels are left out. Its PAW file is pslibrary's, regenerated with an added f projector that was set by agreement with VASP.", "Sm's empty 4f level may really lie below the conduction band, and narrow the gap.", "The gap in r²SCAN is usually too narrow, unless a real 4f level lies inside it."], "structure": {"origin_choice": 2, "cell": {"a": 5.071, "c": 11.456}, "sites": [["Sm", "4a", 0, 0.25, 0.125], ["As", "4b", 0, 0.25, 0.625], ["O", "16f", 0.1395, 0.0023, 0.703]], "relaxed_in": "r²SCAN", "starting_structure": "a calculated one from the Materials Project"}, "values": {"refractive_index_at_long_wavelengths": 1.87, "electronic_permittivity": 3.51, "refractive_index_at_589_nm": 1.9, "refractive_index_at_589_nm_by_polarisation": {"across c": 1.9, "along c": 1.88}, "birefringence_at_long_wavelengths": 0.025, "birefringence_at_589_nm": 0.026, "abbe_number": 55, "onset_of_direct_absorption_at_1_per_μm_eV": 6.2, "onset_above_band_gap_eV": 0.04, "onset_of_direct_absorption_at_10_per_μm_eV": 6.64, "direct_absorption_at_589_nm_per_μm": 0, "efficiency_of_an_ideal_solar_cell_0.5_μm_thick_by_direct_absorption_percent": 0.0}, "ground_state": {"method": "r²SCAN", "program": "our DFT code", "energy_above_hull_meV_per_atom": 0, "magnetic_order_without_4f_moments": "none"}, "notes_on_the_results": {"notes": ["Every transition is moved up by 1.21 eV, which makes the least direct gap 6.17 eV, as in HSE06. That is also its band gap.", "The transition across r²SCAN's least direct gap, at Γ, is allowed: its Kane energy 2|p|²/m is 2.70 eV, as a mean over polarisations (4.1 across c and 0.00 along c). That is summed over the 2 transitions within about 0.03 eV of the lowest.", "Some polarisation reaches 1 per μm at 6.18 eV, and at 6.41 eV all of them do, a spread of 0.23 eV. By axis, it is first reached at 6.18 eV across c and 6.41 eV along c.", "Up to 13 eV, the mean ε₂, smoothed by 0.1 eV, has peaks of 4.6 at 9.2 eV, 4.9 at 9.9 eV and 5.6 at 10.7 eV."]}, "run_times": {"this_property": ["Our DFT code, HSE06 single point with band energies (12 atoms, 32 k-points, bands at 4 k-points): 42 s on 16 vCPUs (AMD EPYC).", "Our DFT code, r²SCAN single point with independent-particle optics (12 atoms, 128 k-points, 94 bands, k·p interpolation between the k-points): 39 s on 4 vCPUs (AMD EPYC).", "Our DFT code, r²SCAN single point with independent-particle optics (12 atoms, 128 k-points, 1 k-point for the optics, 32 empty bands): 12 s on 4 vCPUs (AMD EPYC).", "Together these used 15 vCPU-minutes."]}}